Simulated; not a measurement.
{"formula": "LaCo4Ga8", "space_group": "I4/mmm", "property": "magnetocrystalline anisotropy and orbital moments", "method": {"name": "r²SCAN with spin–orbit coupling, in the projected form, by second variation, summed by tetrahedra, without the spins' canting", "program": "dft", "known_error": "On 20 ferromagnetic metals in our tests, given their measured structures and orders, it had the measured easy direction for 16 and the anisotropy constant within a factor of two for 10, but another order can reverse its sign. r²SCAN has no unique form for spins that can tilt. On 60 random magnets with small cells, in the DFT code but with smearing, older PAW data and coarser k-meshes, the spin–orbit part in its multicollinear form, which we trust less, differed from the projected form's by a median of 21%, and had the other sign for 6."}, "notes": ["The anisotropy is for 0 K, and includes the dipolar energy. We haven't tested the orbital moments against measurements.", "An element's sites are numbered as they come in the structure.", "The remaining notes are on the crystal's structure and ground state.", "r²SCAN puts the magnetic metals Cr, Fe and Co too low in energy beside many of their compounds, so one that has been made can seem unstable, most of all where that element is among its competing phases.", "r²SCAN can give a metal moments that are too large, or that the real one lacks, and can choose the wrong order."], "caution": "The crystal's structure or ground state is in some doubt; see the notes after the results.", "values": {"anisotropy_constant_MJ_per_m3": -0.036, "anisotropy_energy_meV_per_magnetic_atom": -0.011, "easy_plane_at_right_angles_to": "c", "direction_is_clear_of_the_k_point_error": true, "field_that_turns_it_out_of_the_plane_T": 0.28, "spin_magnetisation_T": 0.33, "orbital_moments_μB": {"spins along c": {"Co": 0.064}, "spins along a": {"Co": 0.072}}}, "structure": {"cell": {"a": 8.767, "c": 5.057}, "sites": [["La", "2a", 0, 0, 0], ["Co", "8f", 0.25, 0.25, 0.25], ["Ga", "8i", 0.3465, 0, 0], ["Ga", "8j", 0.2694, 0.5, 0]], "relaxed_in": "r²SCAN", "starting_structure": "a calculated one from the Alexandria database"}, "ground_state": {"method": "r²SCAN", "program": "dft", "energy_above_hull_meV_per_atom": 76, "magnetic_order": "ferromagnetic", "kind_of_order_is_decided_in_this_method": false}, "notes_on_the_results": {"notes": ["Spin–orbit coupling is added to the collinear state by second variation. In r²SCAN the spin moments within atomic spheres are Co 1.50, Ga1 −0.03 μB.", "The spins lie in the plane at right angles to c. Along c they cost 0.0111 meV per magnetic atom more, so K = −0.0365 MJ/m³, to within about 0.0102 from the k-points and how they are summed.", "In meV per magnetic atom, the energy along a less that along c is made of −0.0227 from spin–orbit coupling in second variation with smearing, −0.0056 from removing the smearing and +0.0172 from the dipolar fields between the atoms (without a sample's shape). Half the change in each element's spin–orbit energy is La −0.0198, Co −0.0058, Ga +0.0029. That splits what two elements cause together equally between them, and would add up to the first part if second order were exact.", "Orbital moments are means over a site's atoms, projected on orthogonalised (Löwdin) atomic orbitals, in second variation, and positive where parallel to the atom's spin.", "As a magnet it has no easy axis, and so no magnetic hardness.", "The dipolar part is summed over the spin density of the run without spin–orbit coupling. It leaves out each atom's field on itself, taking an atom to be all the points that lie nearest to it. With touching spheres as the atoms, it would be +0.0168 meV per magnetic atom, in place of +0.0172.", "In its projected form, r²SCAN sees the spin density only along the direction that is being tested, so a tilt of the spins away from that direction has no exchange field. Symmetry lets the spins cant when they lie along some of these directions. The projected form leaves out the energy of that canting, which can exceed the whole anisotropy, and reverse its sign.", "The finest k-mesh has 2,880 points. The directions' energies are summed on it by tetrahedra, which have no smearing but converge more slowly with the k-mesh. The density, the spin and orbital moments and the elements' shares have a Gaussian smearing of 0.1 eV. The PAW data and the cutoff, of 561 eV, are the defaults of the DFT code.", "The remaining notes are on the crystal's structure and ground state.", "The magnetic order is undecided, since the lowest states are too close to rank with confidence."]}, "run_times": {"this_property": ["r²SCAN single point (13 atoms, 360 k-points, spin-polarised): 25 s on 8 vCPUs (Intel Xeon).", "NumPy and SciPy, dipolar sum over the spin density: 5 s on 8 vCPUs (Intel Xeon).", "r²SCAN single point with force-theorem magnetic anisotropy, continued from the converged state (13 atoms, 360 k-points, 2,880-point k-mesh for the non-self-consistent bands, spin-polarised): 3.1 min on 8 vCPUs (Intel Xeon).", "Together these used 29 vCPU-minutes."]}}